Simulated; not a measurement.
{"formula": "CsBi4Te6", "space_group": "C2/m", "property": "a calculation that gave no result", "of": "the gap and the moments in HISS, a hybrid with two range separations", "method": {"name": "a middle-range hybrid, starting from the crystal as relaxed in r²SCAN+rVV10", "program": "dft", "in_general": "HISS has exact exchange only at middle range (Lucero et al., 2012). Spin–orbit coupling and zero-point motion are left out. Allowing for those, in our tests it usually beat HSE06 in main-group semiconductors above 1.5 eV (tetrahedral ones mostly within 0.3), copper and silver halides, and wide-gap ionic crystals, though there it stays too narrow. Narrower gaps were too wide, and transition-metal oxides' by up to 3 eV. The DFT code gives the levels and the moments, and our own scripts find the band edges among them."}, "notes": ["Its times may leave out other runs that it had begun."], "structure": {"cell": {"a": 52.026, "b": 4.397, "c": 14.53, "beta": 101.23}, "sites": [["Cs", "4i", 0.0542, 0, 0.0111], ["Cs", "4i", 0.3129, 0, 0.9845], ["Bi", "4i", 0.0149, 0, 0.2931], ["Bi", "4i", 0.0404, 0, 0.6387], ["Bi", "4i", 0.1359, 0, 0.2515], ["Bi", "4i", 0.1634, 0, 0.5912], ["Bi", "4i", 0.2646, 0, 0.2431], ["Bi", "4i", 0.2873, 0, 0.5894], ["Bi", "4i", 0.3848, 0, 0.223], ["Bi", "4i", 0.4105, 0, 0.5605], ["Te", "4i", 0.0808, 0, 0.2882], ["Te", "4i", 0.1055, 0, 0.6006], ["Te", "4i", 0.1244, 0, 0.9186], ["Te", "4i", 0.2027, 0, 0.2576], ["Te", "4i", 0.2251, 0, 0.575], ["Te", "4i", 0.2393, 0, 0.8976], ["Te", "4i", 0.3242, 0, 0.2592], ["Te", "4i", 0.346, 0, 0.5721], ["Te", "4i", 0.3775, 0, 0.8881], ["Te", "4i", 0.4418, 0, 0.2182], ["Te", "4i", 0.4665, 0, 0.5345], ["Te", "4i", 0.4922, 0, 0.8523]], "relaxed_in": "r²SCAN+rVV10", "starting_structure": "a measured one from the Crystallography Open Database"}, "notes_on_the_results": {"notes": ["The run of HISS didn't finish."]}, "run_times": {"this_calculation": ["HISS single point with band energies, unfinished (44 atoms, 10 k-points, bands at 3 k-points): 15 h on 32 vCPUs (AMD EPYC)."]}}